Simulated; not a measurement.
{"formula": "Y2IrAg", "space_group": "P4/mmm", "property": "relaxed structure and formation energy", "method": {"name": "r²SCAN", "program": "our DFT code", "known_error": "On alloys and other crystals with few anions or none in our tests, it missed measured formation enthalpies by 0.05 eV per atom and volumes by 1.5% on average. Its competing phases and elements may have used any of our builds. Put on one zero, their energies agreed within 0.13 meV per atom in nine of ten, but about one magnetic run in fifty ended in another state."}, "notes": ["A learned potential took the relaxation's first steps, and DFT finished it. No distortion of lower symmetry was looked for, except any that an order of spins or orbitals brings, so the crystal may be unstable against one.", "The values with spin–orbit coupling rest on a further run, with no atom moved. All the others leave it out. In our tests on six compounds, our DFT code and VASP differed by 0.01 eV per atom on average in the coupling's effect on the formation energy.", "The hull is built from a list of measured and predicted phases of these elements, in the same method. Most of those were relaxed by a learned potential and then loosely by DFT, which in a few left the potential's cell as it was.", "In our tests the cohesive energies of 22 transition metals missed by 0.4 eV per atom on average, and a compound carries its elements' errors in proportion.", "The states at the Fermi level are averaged over about 0.1 eV.", "The formation energy is relative to hcp Y (ferromagnetic in r²SCAN, unlike the real metal; the moments lower that metal by about 40 meV per Y atom), fcc Ir and fcc Ag."], "values": {"formation_energy_eV_per_atom": -0.624, "energy_above_hull_meV_per_atom": 22, "cohesive_energy_eV_per_atom": 5.18, "band_gap_eV": 0.0, "states_at_fermi_level_per_eV_per_atom": 0.59, "unenhanced_sommerfeld_coefficient_mJ_per_K2_per_mol_of_atoms": 1.4, "density_g_per_cm3": 9.06, "volume_Å3_per_atom": 21.89, "magnetic_order": "none", "formation_energy_with_spin_orbit_eV_per_atom": -0.611, "band_gap_with_spin_orbit_eV": 0.0, "states_at_fermi_level_with_spin_orbit_per_eV_per_atom": 0.61, "dimensions_of_bonding": 3, "is_polar": false, "nearest_neighbours_Å": {"Y–Ir": 2.97, "Y–Ag": 3.15}, "neighbours": {"Y": "4 Ir at 2.97 Å, 4 Ag at 3.15 Å and 5 Y (1 at 3.30 and 4 at 3.48 Å)", "Ir": "8 Y at 2.97 Å, 4 Ir at 3.48 Å and 2 Ag at 3.61 Å", "Ag": "8 Y at 3.15 Å, 4 Ag at 3.48 Å and 2 Ir at 3.61 Å"}, "lowest_mixture_of_other_formulas": [{"formula": "YAg2", "space_group": "I4/mmm", "share_of_atoms": 0.375, "formation_energy_eV_per_atom": -0.315, "structure_is_from": "the Materials Project"}, {"formula": "Y5Ir3", "space_group": "P4/ncc", "share_of_atoms": 0.333, "formation_energy_eV_per_atom": -0.832, "structure_is_from": "the Materials Project"}, {"formula": "Y4Ir3", "space_group": "R-3m", "share_of_atoms": 0.292, "formation_energy_eV_per_atom": -0.859, "structure_is_from": "Alexandria"}], "energy_above_that_mixture_meV_per_atom": 22}, "structure": {"cell": {"a": 3.484, "c": 7.214}, "sites": [["Y", "2g", 0, 0, 0.2289], ["Ir", "1c", 0.5, 0.5, 0], ["Ag", "1d", 0.5, 0.5, 0.5]], "relaxed_in": "r²SCAN", "before_relaxation": {"source": "a calculated one from the Open Quantum Materials Database", "space_group": "P4/mmm", "cell": {"a": 3.494, "c": 7.269}, "sites": [["Y", "2g", 0, 0, 0.2286], ["Ir", "1c", 0.5, 0.5, 0], ["Ag", "1d", 0.5, 0.5, 0.5]]}}, "notes_on_the_results": {"notes": ["Another structure of this formula, one from the Materials Project in space group Fm-3m, lies 7 meV per atom below the crystal. That structure has a formation energy of −0.631 eV per atom and 21.5 Å³ per atom, and is listed with 4 atoms in its primitive cell. On its own mesh of k-points, that structure's gap is zero in r²SCAN.", "The relaxed crystal is itself among the listed phases, one from Alexandria.", "No lower state came from starting with parallel or opposed spins."]}, "run_times": {"relaxation_and_ground_state": ["The learned potential PET-MAD, first guess at the structure, which DFT may not use (4 atoms): 11 s on 4 vCPUs (Intel Xeon).", "Our DFT code, r²SCAN single point, 11 runs: from 5 s (4 atoms, 384 k-points, light settings) to 19 s (8 atoms, 192 k-points, spin-polarised, light settings) on 4 vCPUs (AMD EPYC), summing to 99 s.", "Our DFT code, r²SCAN relaxation (4 atoms, 432 k-points, 4 steps): 8 s on 4 vCPUs (AMD EPYC).", "Our DFT code, r²SCAN relaxation (4 atoms, 2,352 k-points, 5 steps): 11 s on 16 vCPUs (AMD EPYC).", "Our DFT code, r²SCAN single point with band energies (4 atoms, 486 k-points, bands at 242 k-points): 10 s on 4 vCPUs (AMD EPYC).", "Our DFT code, r²SCAN single point with density of states (4 atoms, 1,600 k-points): 15 s on 4 vCPUs (AMD EPYC).", "Our DFT code, r²SCAN+SOC single point with density of states (4 atoms, 1,600 k-points): 13 s on 16 vCPUs (AMD EPYC).", "Together these used 16 vCPU-minutes."]}}